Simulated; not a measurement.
{"what": "The least recoil energy that knocks AlF off a surface, as in sputtering and in the ion step of plasma atomic layer etching", "surface": "fluorinated α-Al₂O₃(0001), with 15.3 bridging F per nm², then modified (O replaced by 2 F: 1 in the cell, or 0.7 per nm²)", "kick": "It's given to the group AlF, led by its Al, with ligands that it shared with its neighbours, along the outward normal. All its atoms get the same velocity, whereas a real collision usually hits one. Of a recoil of the Al alone, only 59% would be the motion of the group as a whole, so its threshold could be quite different.", "series": "Other records change the material, its ending, the modifier, its coverage, the kicked atoms or the angle.", "method": "Born–Oppenheimer molecular dynamics in plane-wave PAW DFT, with r²SCAN in VASP, a cutoff of 400 eV and no dipole correction. It has Γ alone, Gaussian smearing of 0.08 eV, whose free energy it follows, and the PAW files Al, F and O.", "search": "The kicked atoms are given one common velocity, and the rest start still, at 0 K. Velocity Verlet moves them on VASP's forces, with no thermostat and a time step that keeps each move under about 0.1 Å. As bonds stretch, the electrons are solved again from spin-polarised starts, and a lower state is taken. A trial near the threshold then goes back to about where that state became the lower. The energy that it still gains is added to the outward motion of the kicked atoms and their ligands. A trial ends once the leading atom has turned back, or has come clear, with whatever it carries, by 2.5 Å more than the covalent radii's sum and at least 4 Å, or by 0.8 Å less once it's over the whole slab and pulled by under 0.2 eV/Å. One that does neither in 1.6 ps or 700 steps, or that nears the slab's next image, counts as not leaving. One that is clear counts as leaving if it has energy to spare. That is its kinetic energy along the normal, less the binding that remains and the numerical drift of the total energy, of which a hot molecule, or one with atoms that weren't kicked, is charged only its rise's share. The binding comes from the slab and the fragment calculated apart, each neutral and as it stands. Kicks are tried until one that takes it off and one that doesn't lie within 6%. That assumes that a stronger kick never does less, which can fail where the atom runs into others or can take them with it. Where that seemed likely, a weaker kick was tried too.", "limits": "This is one site and one direction, and counts only the first flight. What leaves is taken to be neutral, and the electrons stay in their lowest state that was found. Their total spin is free to change, which a real flight may be too quick for, and would then cost more. There are no vibrations, which would spread the threshold, and no spin–orbit coupling, which would lower it for a heavy open-shell atom. It isn't the ion energy at which sputtering begins, since an ion passes on only part of its energy, and that has to be turned outwards.", "check_against_measurements": "Three thresholds in r²SCAN were checked against electron-beam damage. A threshold's largest part is the energy to free an atom, which was checked by 24 elements' cohesive energies, without zero-point or spin–orbit terms. In r²SCAN those are a mean of 0.36 eV (6%) off, and the differences between elements 0.51 eV (25%), of which 94% have the right sign. The three thresholds meet the marks that were set beforehand, and those differences miss theirs, of 20%. Neither check has a surface of this sort, so it's unchecked.", "slab": "Al₄₂F₄₄O₄₁, over 137 Å². The slab was cut from the bulk crystal, with 4 Al–O₃–Al layers, of which the lowest is held. Each outer Al and its three O were replaced by three F. Its back has the same ending, which is held too. The modified layer is the lowest, in r²SCAN+rVV10 in our DFT code, of those that learned potentials proposed after 4,844 trial structures. A plasma leaves a layer that is less ordered, and often thicker. Its lattice is r²SCAN+rVV10's, from our DFT code. Its free atoms were relaxed in r²SCAN in VASP, to a largest force of 0.04 eV/Å.", "threshold_in_r²SCAN": {"eV": 13.6, "between_eV": [13.03, 13.75], "found": "where the spare energy vanishes, by interpolation", "the_Al_leaves_just_above_it_as": "Al₂F₆"}, "the_kicked_atoms": {"about": "In r²SCAN, before the kick. Bonds are judged by distance, up to 1.25 times the covalent radii's sum, but none is counted between a compound's cations, and only one for an H on a non-metal. Bader's charges scatter by about 0.1 e between like atoms.", "kicked_mass_Da": 46.0, "depth_of_the_Al_under_the_highest_atom_Å": 3.5, "bonds_to_the_rest_Å": {"Al–O": [1.85, 1.88], "Al–F": [1.83, 1.85, 1.89], "F–Al": [1.77]}, "bonds_within_the_group_Å": {"Al–F": [1.81]}, "in_the_way": "Going straight, a kicked Al would pass 1.45 Å from F 125. They're 1.85 Å apart at rest, and their covalent radii sum to 1.78. That atom is carried off too.", "Bader_charges_e": {"the_kicked_Al": 2.54, "the_whole_group": 1.68, "mean_of_the_atoms_that_hold_it": {"Al": 2.52, "F": -0.88, "O": -1.66}}, "the_slab's_gap_on_these_k_points_eV": 6.9}, "frozen_removal_energy": {"about": "The energy to take the kicked atoms far away with every atom frozen, theirs and the slab's, as single points on the r²SCAN structure. The slab and the free atoms are each neutral, and each the lowest that a few starting spins led to. The other methods start from r²SCAN's electronic states, and only rVV10 has long-range dispersion. Nothing relaxes, so it's more than a desorption energy.", "eV": {"r²SCAN": 14.65, "r²SCAN+rVV10": 14.93, "PBEsol": 13.69, "RPBE": 11.92, "HSE06": 14.79}, "the_methods": "agree that it costs energy", "spread_eV": 3.01, "spread_%_of_r²SCAN's": 20.5, "moments_in_r²SCAN_μB": {"free AlF": 0, "the slab that is left": 2.0}}, "trials_in_r²SCAN": [{"kick_eV": 13.03, "outcome": "Al₂F₆ comes clear, but would fall back", "after_fs": 503, "steps_calculated": 196, "highest_rise_of_the_group's_centre_Å": 5.73, "binding_that_remains_eV": 0.17, "spare_eV": -0.25, "drift_of_the_total_energy_%_of_the_kick": 4.2}, {"kick_eV": 13.75, "outcome": "Al₂F₆ leaves", "after_fs": 395, "steps_calculated": 166, "highest_rise_of_the_group's_centre_Å": 5.65, "binding_that_remains_eV": 0.14, "spare_eV": 0.06, "drift_of_the_total_energy_%_of_the_kick": 3.7}, {"kick_eV": 14.5, "outcome": "Al₂F₆ leaves", "after_fs": 357, "steps_calculated": 166, "highest_rise_of_the_group's_centre_Å": 5.55, "kinetic_energy_along_the_normal_eV": 0.57, "spare_eV": 0.32, "drift_of_the_total_energy_%_of_the_kick": 2.8}, {"kick_eV": 19.73, "outcome": "Al₂F₆ leaves", "after_fs": 191, "steps_calculated": 119, "highest_rise_of_the_group's_centre_Å": 5.91, "kinetic_energy_along_the_normal_eV": 2.09, "binding_that_remains_eV": 0.19, "spare_eV": 1.78, "drift_of_the_total_energy_%_of_the_kick": 1.1}, {"kick_eV": 20.82, "outcome": "Al₂F₆ leaves", "after_fs": 185, "steps_calculated": 120, "highest_rise_of_the_group's_centre_Å": 6.16, "kinetic_energy_along_the_normal_eV": 2.41, "binding_that_remains_eV": 0.28, "spare_eV": 2.01, "drift_of_the_total_energy_%_of_the_kick": 1.0}], "the_slowest_flight_that_left": {"about": "In r²SCAN, after the kick of 13.75 eV. The rise, the kinetic energy and the pull are along the normal, for the centre of mass of the kicked atoms with any ligands that hung on them, less any that have broken away. Their moment is that within the PAW spheres, which hold only part of it.", "columns": ["fs", "rise_Å", "kinetic_energy_eV", "the_cell's_potential_energy_eV", "pull_back_eV_per_Å", "moment_μB"], "rows": [[7.26, 0.53, 11.01, 2.56, 8.76, 0.0], [15.51, 1.03, 7.12, 4.65, 5.58, 0.0], [25.51, 1.53, 5.0, 6.71, 3.44, 0.0], [38.58, 2.07, 3.29, 8.36, 3.04, 0.0], [52.34, 2.53, 2.32, 7.98, 0.12, 0.0], [67.35, 3.03, 3.14, 8.4, -0.72, 0.0], [81.6, 3.53, 2.33, 8.56, 3.16, 0.0], [102.02, 4.04, 0.91, 8.53, 1.81, 0.0], [131.64, 4.52, 0.68, 8.99, -1.13, 0.0], [165.58, 5.01, 0.37, 8.95, 0.3, 0.0], [365.52, 5.52, 0.2, 9.22, 0.0, 0.0]], "hardest_pull_eV_per_Å": 8.96, "at_a_rise_of_Å": 0.62, "as_Al₂F₆_comes_clear": {"angle_from_the_normal_deg": 38, "kinetic_energy_of_its_sideways_motion_eV": 0.24, "kinetic_energy_of_its_rotation_and_vibration_eV": 2.66, "kinetic_energy_of_the_slab_eV": 1.67, "largest_move_of_an_atom_of_the_slab_Å": 0.53}}, "tests_of_the_method": {"The frozen removal energy in r²SCAN on a shifted 2×2 mesh": {"eV": 14.67, "difference_eV": 0.01, "difference_%": 0.1}}, "structure": {"about": "In Å, with atoms counted from 0.", "cell": [[12.576, 0.0, 0.0], [-6.288, 10.891, 0.0], [0.0, 0.0, 22.7]], "symbols": ["F", "F", "F", "F", "F", "F", "F", "F", "F", "F", "F", "F", "F", "F", "F", "F", "F", "F", "F", "F", "F", "Al", "Al", "Al", "Al", "Al", "Al", "Al", "Al", "Al", "Al", "Al", "Al", "Al", "Al", "O", "O", "O", "O", "O", "O", "O", "O", "O", "O", "O", "O", "O", "O", "O", "O", "O", "O", "O", "O", "O", "Al", "Al", "Al", "Al", "Al", "Al", "Al", "Al", "Al", "Al", "Al", "Al", "Al", "Al", "O", "O", "O", "O", "O", "O", "O", "O", "O", "O", "O", "O", "O", "O", "O", "O", "O", "O", "O", "Al", "Al", "Al", "Al", "Al", "Al", "Al", "Al", "Al", "Al", "Al", "Al", "Al", "Al", "F", "F", "F", "F", "F", "F", "F", "F", "F", "F", "F", "F", "F", "F", "F", "F", "F", "F", "F", "F", "F", "O", "F", "F"], "positions": [[10.91, 0.64, 2.0], [2.077, 10.684, 2.0], [-0.618, 2.905, 2.0], [9.472, 2.679, 2.0], [0.489, 5.791, 2.0], [-2.563, 5.307, 2.0], [4.082, 8.903, 2.0], [4.981, 4.235, 2.0], [-1.516, 7.573, 2.0], [-4.002, 7.347, 2.0], [5.521, 6.863, 2.0], [2.975, 6.017, 2.0], [6.568, 9.129, 2.0], [-0.409, 10.459, 2.0], [1.928, 3.751, 2.0], [-3.462, 9.975, 2.0], [7.466, 4.461, 2.0], [6.419, 2.195, 2.001], [1.03, 8.419, 2.001], [3.873, 1.349, 2.001], [1.388, 1.123, 2.001], [3.594, 10.373, 2.824], [4.492, 5.705, 2.824], [0.001, 7.261, 2.824], [-4.49, 8.817, 2.824], [8.984, 4.149, 2.824], [5.391, 1.038, 2.824], [0.899, 2.593, 2.824], [10.777, 2.076, 3.147], [-2.698, 6.743, 3.147], [5.399, 8.289, 3.159], [1.787, 5.186, 3.143], [0.896, 9.856, 3.149], [2.695, 0.515, 3.148], [6.296, 3.642, 3.163], [4.194, 7.145, 4.071], [2.282, 2.108, 4.066], [7.881, 3.164, 4.035], [6.956, 7.838, 4.095], [9.607, 0.917, 4.068], [4.279, 0.085, 4.066], [-0.214, 1.633, 4.068], [-4.777, 10.259, 4.068], [-1.109, 6.302, 4.066], [2.482, 9.414, 4.069], [0.619, 4.036, 4.067], [-0.275, 8.704, 4.066], [5.114, 2.488, 4.068], [10.375, 3.658, 4.064], [4.979, 9.887, 4.074], [5.867, 5.259, 4.102], [6.775, 0.553, 4.066], [-3.095, 8.355, 4.034], [1.385, 6.777, 4.064], [8.728, 5.58, 4.048], [3.368, 4.731, 4.057], [8.083, 1.554, 4.879], [-0.909, 4.668, 4.881], [2.674, 7.787, 4.88], [3.588, 3.091, 4.883], [-1.802, 9.338, 4.877], [-0.005, 0.004, 4.882], [7.289, 6.194, 5.003], [8.971, 4.133, 5.414], [-0.02, 7.265, 5.426], [5.399, 1.039, 5.426], [0.89, 2.603, 5.425], [4.421, 5.67, 5.352], [3.59, 10.38, 5.426], [-4.493, 8.812, 5.418], [0.205, 5.637, 6.246], [-2.307, 5.145, 6.237], [6.557, 9.444, 6.27], [2.968, 6.338, 6.244], [9.198, 2.507, 6.236], [-1.54, 7.897, 6.235], [11.189, 0.486, 6.253], [-0.688, 10.298, 6.244], [3.879, 1.685, 6.241], [-0.627, 3.235, 6.247], [3.816, 8.748, 6.264], [1.306, 8.263, 6.243], [6.7, 2.045, 6.238], [2.206, 3.597, 6.245], [8.358, 0.112, 6.248], [-3.19, 9.835, 6.234], [4.699, 4.112, 6.243], [7.45, 4.738, 6.145], [8.308, 7.219, 6.171], [10.769, 2.089, 7.165], [1.782, 5.184, 7.169], [-2.81, 6.738, 7.105], [2.707, 0.526, 7.161], [5.39, 8.361, 7.209], [0.888, 9.863, 7.169], [6.334, 3.717, 7.096], [3.618, 3.127, 7.478], [-0.926, 4.7, 7.474], [2.689, 7.783, 7.471], [-1.814, 9.314, 7.467], [8.069, 1.579, 7.473], [0.008, 0.036, 7.479], [7.175, 6.231, 9.086], [3.097, 4.585, 8.316], [-1.94, 3.528, 8.311], [0.592, 4.38, 8.316], [-2.884, 8.174, 8.293], [2.596, 1.962, 8.313], [1.677, 6.626, 8.317], [-1.451, 6.164, 8.284], [-4.772, 10.6, 8.319], [9.585, 1.265, 8.316], [4.23, 7.47, 8.31], [5.274, 9.768, 8.35], [-0.294, 9.02, 8.308], [7.053, 0.413, 8.315], [-2.286, 10.791, 8.309], [-0.495, 1.493, 8.317], [2.201, 9.245, 8.316], [5.646, 6.769, 6.228], [5.152, 2.855, 8.283], [7.605, 3.082, 8.291], [8.698, 5.878, 8.413], [6.101, 5.121, 8.352], [1.112, 0.969, 6.247], [6.686, 7.71, 8.351], [7.132, 6.269, 10.713]], "held_atoms": [0, 1, 2, 3, 4, 5, 6, 7, 8, 9, 10, 11, 12, 13, 14, 15, 16, 17, 18, 19, 20, 21, 22, 23, 24, 25, 26, 27], "kicked_atoms": [93, 113], "direction_of_the_kick": [0, 0, 1], "moves_of_over_0.2_Å_by_the_end_of_the_trial_at_13.75_eV": {"Al 62": [-0.14, -0.04, 0.15], "Al 93": [1.97, -3.26, 6.34], "Al 98": [-0.06, 0.13, -0.16], "Al 102": [-1.54, 0.1, 2.47], "F 108": [0.22, 0.14, 0.13], "F 109": [-0.3, -0.19, 0.04], "F 112": [2.96, -2.88, 6.87], "F 113": [3.7, -5.07, 4.67], "F 116": [-0.13, -0.12, 0.16], "F 117": [-0.22, -0.45, 0.17], "F 119": [0.07, -0.25, -0.03], "F 120": [0.05, 0.24, 0.08], "F 122": [-2.91, -0.12, 1.67], "F 123": [-1.15, 2.66, 2.98], "F 125": [0.39, -0.85, 4.55], "F 126": [-1.14, -1.6, 1.93]}}, "run_times": ["r²SCAN relaxation in VASP (127 atoms): 358 s on 32 vCPUs (AMD EPYC).", "single point in VASP (r²SCAN), 9 runs (119 to 127 atoms): 107 to 1,146 s each on 32 vCPUs (AMD EPYC, Intel Xeon).", "single points of a free atom or molecule in VASP, in several spin states (r²SCAN), 6 runs (2 to 8 atoms): 42 to 182 s each on 16 vCPUs (AMD EPYC, Intel Xeon).", "a leg of a r²SCAN trajectory in VASP, 14 runs (127 atoms): 495 to 4,859 s each on 32 vCPUs (AMD EPYC, Intel Xeon).", "single points in VASP (r²SCAN, r²SCAN+rVV10, PBEsol, RPBE), 2 runs (125 to 127 atoms): 167 to 463 s each on 32 vCPUs (AMD EPYC, Intel Xeon).", "single points of a free atom or molecule in VASP, in several spin states (r²SCAN, r²SCAN+rVV10, PBEsol, RPBE) (2 atoms): 62 s on 16 vCPUs (Intel Xeon).", "r²SCAN single point in VASP, with Bader's charges by critic2 (127 atoms): 117 s on 32 vCPUs (Intel Xeon).", "single points in VASP (r²SCAN, HSE06), 2 runs (125 to 127 atoms): 546 to 2,560 s each on 32 vCPUs (AMD EPYC, Intel Xeon).", "single points of a free atom or molecule in VASP, in several spin states (r²SCAN, HSE06) (2 atoms): 69 s on 16 vCPUs (AMD EPYC)."]}